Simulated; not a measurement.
{"formula": "Bi2Ti4O11", "space_group": "C2/m", "property": "dielectric response", "method": {"name": "r²SCAN perturbation theory, at 0 K", "program": "dft"}, "notes": ["The indices and the reflectance, at normal incidence, hold well below the gap and above the vibrations, and the polarisability is by Clausius and Mossotti's relation. A single permittivity is a mean over directions, and the single index and the reflectance follow from the mean electronic permittivity. The principal indices are listed lowest first, and the birefringence is their spread.", "Tensors have x along a and y in the plane of a and b, and a Born tensor is that of the atom at its site's listed position, with a row for each direction of the field. An element's sites are numbered in the structure's order.", "The listed frequencies are harmonic, at Γ and transverse, with each degenerate set given once, and a negative one is imaginary. Stability away from Γ wasn't calculated."], "caution": "Some of these results are doubtful; see the notes after them.", "structure": {"cell": {"a": 14.723, "b": 3.777, "c": 10.164, "beta": 132.79}, "sites": [["Bi", "4i", 0.3898, 0, 0.1404], ["Ti", "4i", 0.1191, 0, 0.5331], ["Ti", "4i", 0.1618, 0, 0.2183], ["O", "2a", 0, 0, 0], ["O", "4i", 0.0633, 0, 0.6683], ["O", "4i", 0.1255, 0, 0.3551], ["O", "4i", 0.2094, 0, 0.0501], ["O", "4i", 0.2994, 0, 0.7601], ["O", "4i", 0.3547, 0, 0.4291]], "relaxed_in": "r²SCAN", "starting_structure": "a calculated one from the Materials Project"}, "values": {"static_permittivity": null, "electronic_permittivity": 6.17, "ionic_permittivity": null, "refractive_index": 2.48, "principal_refractive_indices": [2.363, 2.521, 2.561], "birefringence": 0.198, "reflectance_below_the_gap": 0.181, "electronic_polarisability_Å3_per_formula_unit": 31.3, "static_permittivity_tensor": null, "electronic_permittivity_tensor": [[5.61, 0, -0.15], [0, 6.56, 0], [-0.15, 0, 6.33]], "born_charges_e": [{"site": "Bi", "mean": 4.48, "tensor": [[3.31, 0, 0.28], [0, 5.7, 0], [0.4, 0, 4.44]]}, {"site": "Ti1", "mean": 6.34, "tensor": [[6.01, 0, -0.27], [0, 6.86, 0], [-0.72, 0, 6.16]]}, {"site": "Ti2", "mean": 6.11, "tensor": [[5.92, 0, -0.58], [0, 5.77, 0], [0.1, 0, 6.65]]}, {"site": "O1", "mean": -3.17, "tensor": [[-2.4, 0, -1.13], [0, -1.19, 0], [-2.38, 0, -5.91]]}, {"site": "O2", "mean": -3.19, "tensor": [[-3.27, 0, -0.11], [0, -2.71, 0], [0.51, 0, -3.57]]}, {"site": "O3", "mean": -3.07, "tensor": [[-4.29, 0, 2.31], [0, -1.32, 0], [2.52, 0, -3.58]]}, {"site": "O4", "mean": -2.73, "tensor": [[-2.74, 0, 0.14], [0, -2.99, 0], [-0.41, 0, -2.47]]}, {"site": "O5", "mean": -3.1, "tensor": [[-1.87, 0, -0.57], [0, -4.91, 0], [-0.66, 0, -2.52]]}, {"site": "O6", "mean": -3.27, "tensor": [[-1.86, 0, -0.63], [0, -5.8, 0], [-0.56, 0, -2.16]]}], "infrared_active_frequencies_cm-1": [-51, 64, 119, 170, 191, 191, 220, 233, 247, 264, 265, 296, 332, 345, 363, 395, 434, 450, 457, 491, 574, 605, 689, 897], "permittivity_that_each_adds": null, "other_optical_frequencies_cm-1": [-26, 55, 126, 127, 158, 174, 189, 221, 229, 269, 272, 296, 355, 382, 400, 409, 441, 455, 499, 511, 520, 580, 609, 790], "highest_polar_longitudinal_frequency_cm-1": 967}, "ground_state": {"method": "r²SCAN", "program": "dft", "energy_above_hull_meV_per_atom": 0, "magnetic_order": "none"}, "notes_on_the_results": {"notes": ["The static permittivity is too unsure to count as a result. A vibration at Γ is imaginary, at 51i cm⁻¹, so in r²SCAN the crystal would distort, unless zero-point motion or heat holds it. The ions' response holds only at a minimum. Moving the atoms along the vibration at 51i cm⁻¹ would lower the space group to C2. From the electrons and the real vibrations alone, the static permittivity would be 51.2 along b, and from 28.1 to 92.3 in the plane of a and c, with a mean of 57.2.", "The lowest optical vibration's kinetic energy is 46% Bi, 34% O and 20% Ti, and the highest one's 92% O.", "By site, the lowest vibration's kinetic energy is 46% Bi and 11% Ti2.", "The structure's symmetry forbids piezoelectricity.", "The remaining notes are on the crystal's structure and ground state.", "Without spin–orbit coupling, a wide gap in r²SCAN of an oxide of Bi is typically within about 10% of the measured edge of absorption."], "on_the_method": {"known_error": "In our tests of r²SCAN on salts of Pb or Bi, without spin–orbit coupling, no electronic permittivity under 10 was compared with a measurement."}}, "run_times": {"this_property": ["r²SCAN DFPT Γ-point phonons, permittivity and Born charges with their ground state (17 atoms, 81 k-points, 160-point k-mesh for the field's response in a reduced basis): 23 min on 16 vCPUs (Intel Xeon)."]}}